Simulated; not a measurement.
{"fragment": "CH3CNHCH", "formula": "C3H5N", "face": "Ru(10-15)", "about": "Part of a network of reactions for the thermal atomic layer deposition of Ru on itself. The slab was cut from the crystal at rev-vdW-DF2's lattice (a = 2.711, c = 4.276 Å), and is 7.2 Å thick, with its lowest 50% of atoms held. It has narrow (0001) terraces, between steps of both close-packed sorts. In rev-vdW-DF2's tests of this slab with Cl, CO and an adatom, a finer k-mesh than the energies' moved an energy of adsorption by up to 0.01 eV (0.6%), a wider cell (where the site was the same) by 0.01 eV (0.6%), and more held layers by 0.13 eV (7.0%), where the percentages are of those energies' mean size.", "method": "Plane-wave PAW DFT. rev-vdW-DF2 made the structures and vibrations, from starts that learned potentials proposed, and r²SCAN+rVV10, optB88-vdW and RPBE are single points on those structures. optB88-vdW is close kin to rev-vdW-DF2, so their agreement shows little, and RPBE has no dispersion, so it binds large fragments too weakly. A star marks what is adsorbed. Each fragment is alone in its cell on a clean face, where a film that grows is crowded and rough. Energies are electronic, with no zero-point energy unless they say so. The slab is Ru80, with its lowest 40 atoms held, in a cell of 1.35 nm² by 25 Å, with a dipole correction. Its k-mesh is 2×2 shifted for structures and 3×3 for energies, which are extrapolated from a Gaussian smearing of 0.2 eV. Each energy had a search for lower electronic states. rev-vdW-DF2's also tested for a magnet, and the other methods have spin only where it found one. Free molecules and solids were relaxed in rev-vdW-DF2 too, in cells and meshes of their own, and each method has one cutoff for them and the slab. Atoms count as bonded within 1.22 times the sum of their covalent radii plus 0.1 Å, and hollows of different stacking aren't told apart. Wavenumbers are with the slab held still, so by the reduced mass the stretch of a bond to one of its atoms is too low, by up to about half where that atom is much the lighter.", "search": "The learned potential PET-MAD relaxed 112 starts, which were made by docking it at random sites. It then tried 64 changes to the lowest. Another learned potential relaxed 144 more starts. DFT relaxed 3 of the proposed structures.", "known_errors": ["Against 9 binding energies of H, O and small molecules on Ru, Rh and Ir, derived from measurements, the mean absolute error was 0.33 eV (29% of the mean size) in rev-vdW-DF2, 0.49 (43%) in r²SCAN+rVV10, 0.33 (29%) in optB88-vdW and 0.29 (25%) in RPBE. In rev-vdW-DF2, all of them were too strong. RPBE's error is mostly that of NH₃ and two alkanes, which it binds too weakly or not at all. In rev-vdW-DF2, 7 differences between them of over 0.2 eV (0.61 on average) were 25% off, and 100% had the right sign. So rev-vdW-DF2 missed our pass mark (0.2 eV and 25%, with differences under 50% off and 85% right in sign). Trends between faces are barely tested. No measured case had a halogen, a precursor or a large ligand, or was on Mo or a compound.", "A random 75 early fragments were searched again, about three times as hard and from another seed. In rev-vdW-DF2 that found a state over 0.1 eV lower (3% of a mean formation energy) in 6 of them, by at most 0.8 eV. The larger ones among them had had about 50 to 65 starts on PET-MAD, where later ones have 112."], "first_starts_that_became_something_else_on_PET-MAD": {"CH3CNHC* + H*": 2}, "formation_energy_eV": {"reaction": "3 CH4(g) + NH3(g) → CH3CNHCH* + 5 H2(g)", "rev-vdW-DF2": 2.15, "r²SCAN+rVV10": 2.4, "optB88-vdW": 2.2, "RPBE": 3.89, "range": "1.74 eV, 65% of their mean size (0.25 eV without RPBE)", "signs": "agree"}, "in_rev-vdW-DF2": {"bonded": "C to 2 Ru (×2)", "bonds_to_the_slab_Å": {"C1–Ru(s)": [2.11, 2.11], "C5–Ru(s)": [2.12, 2.15]}, "own_bonds_Å": {"C1–H2": 1.1, "C1–N3": 1.39, "N3–H4": 1.03, "N3–C5": 1.4, "C5–C6": 1.52, "C6–H7": 1.1, "C6–H8": 1.11, "C6–H9": 1.11}, "bader_charge_e": -0.46, "bader_charges_e": {"C1": 0.1, "H2": 0.03, "N3": -1.11, "H4": 0.38, "C5": 0.13, "C6": -0.0, "H7": 0.01, "H8": 0.01, "H9": -0.0}, "work_function_eV": {"clean": 4.87, "with_it": 4.34}, "d_band_centre_of_the_bonded_atoms_when_clean_eV": -1.42, "largest_move_of_a_slab_atom_Å": 0.14, "wavenumbers_cm-1": "134 137 169 182 247 281 359 406 506 587 609 788 892 958 1033 1094 1144 1254 1331 1391 1399 1431 2857 2914 2941 2978 3340", "poses_and_their_eV_above_it_on_the_structures_mesh": [["C to 2 Ru (×2)", 0.0], ["C to 3 Ru; N to 1 Ru; C to 2 Ru", 0.35]], "structure_Å": "C1 0.00 0.00 0.67; H2 -0.21 -0.85 1.34; N3 -0.25 1.20 1.33; H4 -0.47 1.15 2.33; C5 -0.24 2.47 0.75; C6 -0.73 3.50 1.75; H7 -0.57 4.53 1.38; H8 -1.81 3.39 1.94; H9 -0.20 3.40 2.72; Ru(s) -0.37 -0.17 -1.40; Ru(s) 1.94 0.07 -0.16; Ru(s) -0.66 2.56 -1.36; Ru(s) 1.65 2.79 -0.15"}, "doubts": ["Some of these results are doubtful; see the notes after them."], "notes_on_the_results": {"doubts": ["In DFT 1 of its 3 starts didn't stay whole, and the lowest of those became CH3CNHC* + H*, so this minimum may be a high and short-lived one, whose energy is no guide to how strongly the face binds it."]}, "run_times": ["a search for a fragment's poses with the learned potential PET-MAD (89 atoms): 436 s on 16 vCPUs (AMD EPYC).", "relaxations with a learned potential, and not DFT (89 atoms): 17 s on one shared H100.", "rev-vdW-DF2 relaxation of a slab, 4 runs (80 to 89 atoms): 45 to 667 s each on 16 vCPUs (AMD EPYC, Intel Xeon).", "rev-vdW-DF2 single point on a slab, with a search for lower electronic states, 3 runs (80 to 89 atoms): 31 to 454 s each on 16 vCPUs (AMD EPYC).", "r²SCAN+rVV10 single point on a slab, with a search for lower electronic states, 2 runs (80 to 89 atoms): 170 to 489 s each on 16 vCPUs (AMD EPYC, Intel Xeon).", "optB88-vdW single point on a slab, with a search for lower electronic states, 2 runs (80 to 89 atoms): 45 to 107 s each on 16 vCPUs (AMD EPYC).", "RPBE single point on a slab, with a search for lower electronic states, 2 runs (80 to 89 atoms): 39 to 61 s each on 16 vCPUs (AMD EPYC).", "rev-vdW-DF2 force constants of an adsorbate by finite differences in the DFT code, 2 runs (89 atoms): 647 to 1,273 s each on 16 vCPUs (AMD EPYC, Intel Xeon)."]}